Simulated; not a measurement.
{"formula": "Ca19In8N7", "space_group": "Fm-3m", "property": "shifts of the vibrations at Γ with pressure", "method": {"name": "harmonic modes at Γ, from force constants by displacements in r²SCAN, in cells with 2% less and more volume, with the shape and atoms relaxed, in the same magnetic order", "program": "The DFT code, with our own scripts for the modes and their slopes", "known_error": "In our only test on a metal, Sb, the slope was nearly twice the measured one, while in 14 insulators without moments, half of 62 measured slopes, all under 10 cm⁻¹ per GPa, were met within 0.4."}, "notes": ["A Grüneisen parameter is −d ln ν/d ln V, and a slope is that times the frequency over the bulk modulus, both at zero pressure and 0 K.", "Under 50 cm⁻¹ neither a Grüneisen parameter nor a slope counts as a value, since a small error in the forces can change them much.", "In our tests, two codes' Grüneisen parameters differed by up to 0.15 for lines above 170 cm⁻¹, and mostly by up to 0.4 for those from 90 to 150, and none under 90 was compared. For a line near 90 cm⁻¹ that pressure softens fast, they were −5.9 and −4.4.", "In our tests on 20 non-magnetic metals in r²SCAN, 1.5 times the k-points along each axis changed the highest line's Grüneisen parameter by 3% or less in 18, and by 10 and 14% in the other two.", "The k-points can move a metal's low modes far: in our tests a denser mesh raised one by half in one metal, and made a large imaginary one real in another."], "caution": "Some of these results are doubtful; see the notes after them.", "structure": {"cell": {"a": 14.675}, "sites": [["Ca", "4a", 0, 0, 0], ["Ca", "24e", 0.3337, 0, 0], ["Ca", "48h", 0, 0.1635, 0.1635], ["In", "32f", 0.3246, 0.3246, 0.3246], ["N", "4b", 0.5, 0.5, 0.5], ["N", "24e", 0.174, 0, 0]], "relaxed_in": "r²SCAN", "starting_structure": "a calculated one from the Materials Project"}, "values": {"highest_mode_slope_cm-1_per_GPa": 11.2, "highest_mode_gruneisen_parameter": 1.14, "least_gruneisen_parameter_of_modes_from_50_cm-1": 0.53, "modes": [{"frequency_cm-1": 37, "symmetry": "T1g", "allowed_in": "neither Raman nor infrared", "gruneisen_parameter": null, "slope_cm-1_per_GPa": null, "kinetic_energy_and_motion": "Ca 81%, In 16%"}, {"frequency_cm-1": 63, "symmetry": "T2g", "allowed_in": "Raman", "gruneisen_parameter": 1.6, "slope_cm-1_per_GPa": 1.9, "kinetic_energy_and_motion": "In 98%"}, {"frequency_cm-1": 69, "symmetry": "T1g", "allowed_in": "neither Raman nor infrared", "gruneisen_parameter": 1.9, "slope_cm-1_per_GPa": 2.5, "kinetic_energy_and_motion": "In 76%, Ca 24%"}, {"frequency_cm-1": 71, "symmetry": "T2u", "allowed_in": "neither Raman nor infrared", "gruneisen_parameter": 2.1, "slope_cm-1_per_GPa": 2.9, "kinetic_energy_and_motion": "In 98%"}, {"frequency_cm-1": 81, "symmetry": "Eu", "allowed_in": "neither Raman nor infrared", "gruneisen_parameter": 0.9, "slope_cm-1_per_GPa": 1.4, "kinetic_energy_and_motion": "In 81%, Ca 19%"}, {"frequency_cm-1": 82, "symmetry": "T1u", "allowed_in": "infrared", "gruneisen_parameter": 2.2, "slope_cm-1_per_GPa": 3.4, "kinetic_energy_and_motion": "In 56%, Ca 40%"}, {"frequency_cm-1": 94, "symmetry": "Eg", "allowed_in": "Raman", "gruneisen_parameter": 1.6, "slope_cm-1_per_GPa": 2.9, "kinetic_energy_and_motion": "In 98%"}, {"frequency_cm-1": 101, "symmetry": "T2g", "allowed_in": "Raman", "gruneisen_parameter": 1.4, "slope_cm-1_per_GPa": 2.7, "kinetic_energy_and_motion": "In 98%"}, {"frequency_cm-1": 105, "symmetry": "T1u", "allowed_in": "infrared", "gruneisen_parameter": 1.3, "slope_cm-1_per_GPa": 2.6, "kinetic_energy_and_motion": "In 73%, Ca 26%"}, {"frequency_cm-1": 112, "symmetry": "T2u", "allowed_in": "neither Raman nor infrared", "gruneisen_parameter": 0.7, "slope_cm-1_per_GPa": 1.5, "kinetic_energy_and_motion": "Ca 98%"}, {"frequency_cm-1": 117, "symmetry": "T1g", "allowed_in": "neither Raman nor infrared", "gruneisen_parameter": 1.0, "slope_cm-1_per_GPa": 2.2, "kinetic_energy_and_motion": "Ca 90%"}, {"frequency_cm-1": 126, "symmetry": "T1u", "allowed_in": "infrared", "gruneisen_parameter": 1.6, "slope_cm-1_per_GPa": 3.8, "kinetic_energy_and_motion": "Ca 80%, In 18%"}, {"frequency_cm-1": 135, "symmetry": "A2u", "allowed_in": "neither Raman nor infrared", "gruneisen_parameter": 1.3, "slope_cm-1_per_GPa": 3.4, "kinetic_energy_and_motion": "In 100%"}, {"frequency_cm-1": 140, "symmetry": "Eu", "allowed_in": "neither Raman nor infrared", "gruneisen_parameter": 1.4, "slope_cm-1_per_GPa": 3.7, "kinetic_energy_and_motion": "Ca 81%, In 19%"}, {"frequency_cm-1": 140, "symmetry": "A1g", "allowed_in": "Raman", "gruneisen_parameter": 1.2, "slope_cm-1_per_GPa": 3.3, "kinetic_energy_and_motion": "In 100%"}, {"frequency_cm-1": 155, "symmetry": "T2u", "allowed_in": "neither Raman nor infrared", "gruneisen_parameter": 0.7, "slope_cm-1_per_GPa": 2.2, "kinetic_energy_and_motion": "Ca 92%"}, {"frequency_cm-1": 162, "symmetry": "Eg", "allowed_in": "Raman", "gruneisen_parameter": 2.1, "slope_cm-1_per_GPa": 6.6, "kinetic_energy_and_motion": "Ca 92%"}, {"frequency_cm-1": 163, "symmetry": "T2g", "allowed_in": "Raman", "gruneisen_parameter": 0.8, "slope_cm-1_per_GPa": 2.5, "kinetic_energy_and_motion": "Ca 99%"}, {"frequency_cm-1": 172, "symmetry": "A2g", "allowed_in": "neither Raman nor infrared", "gruneisen_parameter": 1.5, "slope_cm-1_per_GPa": 5.0, "kinetic_energy_and_motion": "Ca 100%"}, {"frequency_cm-1": 172, "symmetry": "T2g", "allowed_in": "Raman", "gruneisen_parameter": 1.02, "slope_cm-1_per_GPa": 3.4, "kinetic_energy_and_motion": "Ca 92%"}, {"frequency_cm-1": 177, "symmetry": "T1u", "allowed_in": "infrared", "gruneisen_parameter": 1.1, "slope_cm-1_per_GPa": 3.8, "kinetic_energy_and_motion": "Ca 99%"}, {"frequency_cm-1": 191, "symmetry": "T2u", "allowed_in": "neither Raman nor infrared", "gruneisen_parameter": 1.21, "slope_cm-1_per_GPa": 4.5, "kinetic_energy_and_motion": "Ca 99%"}, {"frequency_cm-1": 202, "symmetry": "T1g", "allowed_in": "neither Raman nor infrared", "gruneisen_parameter": 0.53, "slope_cm-1_per_GPa": 2.1, "kinetic_energy_and_motion": "Ca 94%"}, {"frequency_cm-1": 209, "symmetry": "T1u", "allowed_in": "infrared", "gruneisen_parameter": 1.23, "slope_cm-1_per_GPa": 5.0, "kinetic_energy_and_motion": "Ca 96%"}, {"frequency_cm-1": 212, "symmetry": "Eg", "allowed_in": "Raman", "gruneisen_parameter": 1.38, "slope_cm-1_per_GPa": 5.7, "kinetic_energy_and_motion": "Ca 99%"}, {"frequency_cm-1": 227, "symmetry": "T2g", "allowed_in": "Raman", "gruneisen_parameter": 0.85, "slope_cm-1_per_GPa": 3.8, "kinetic_energy_and_motion": "Ca 99%"}, {"frequency_cm-1": 239, "symmetry": "A2u", "allowed_in": "neither Raman nor infrared", "gruneisen_parameter": 0.6, "slope_cm-1_per_GPa": 2.8, "kinetic_energy_and_motion": "Ca 100%"}, {"frequency_cm-1": 253, "symmetry": "T1u", "allowed_in": "infrared", "gruneisen_parameter": 0.89, "slope_cm-1_per_GPa": 4.4, "kinetic_energy_and_motion": "Ca 96%"}, {"frequency_cm-1": 255, "symmetry": "A1g", "allowed_in": "Raman", "gruneisen_parameter": 1.24, "slope_cm-1_per_GPa": 6.2, "kinetic_energy_and_motion": "Ca 93%"}, {"frequency_cm-1": 270, "symmetry": "Eg", "allowed_in": "Raman", "gruneisen_parameter": 1.24, "slope_cm-1_per_GPa": 6.6, "kinetic_energy_and_motion": "Ca 100%"}, {"frequency_cm-1": 275, "symmetry": "T1u", "allowed_in": "infrared", "gruneisen_parameter": 1.12, "slope_cm-1_per_GPa": 6.0, "kinetic_energy_and_motion": "Ca 91%; stretches Ca–N"}, {"frequency_cm-1": 298, "symmetry": "A1g", "allowed_in": "Raman", "gruneisen_parameter": 1.29, "slope_cm-1_per_GPa": 7.5, "kinetic_energy_and_motion": "Ca 96%"}, {"frequency_cm-1": 306, "symmetry": "T1g", "allowed_in": "neither Raman nor infrared", "gruneisen_parameter": 1.33, "slope_cm-1_per_GPa": 7.9, "kinetic_energy_and_motion": "N 89%; stretches Ca–N"}, {"frequency_cm-1": 335, "symmetry": "T1u", "allowed_in": "infrared", "gruneisen_parameter": 1.94, "slope_cm-1_per_GPa": 12.7, "kinetic_energy_and_motion": "N 87%; stretches Ca–N"}, {"frequency_cm-1": 353, "symmetry": "T2u", "allowed_in": "neither Raman nor infrared", "gruneisen_parameter": 1.09, "slope_cm-1_per_GPa": 7.5, "kinetic_energy_and_motion": "N 92%; stretches Ca–N"}, {"frequency_cm-1": 389, "symmetry": "Eg", "allowed_in": "Raman", "gruneisen_parameter": 1.53, "slope_cm-1_per_GPa": 11.7, "kinetic_energy_and_motion": "N 94%; stretches Ca–N"}, {"frequency_cm-1": 397, "symmetry": "T1u", "allowed_in": "infrared", "gruneisen_parameter": 1.29, "slope_cm-1_per_GPa": 10.0, "kinetic_energy_and_motion": "N 88%; stretches Ca–N"}, {"frequency_cm-1": 412, "symmetry": "T2g", "allowed_in": "Raman", "gruneisen_parameter": 0.96, "slope_cm-1_per_GPa": 7.7, "kinetic_energy_and_motion": "N 95%; stretches Ca–N"}, {"frequency_cm-1": 431, "symmetry": "T1u", "allowed_in": "infrared", "gruneisen_parameter": 1.12, "slope_cm-1_per_GPa": 9.4, "kinetic_energy_and_motion": "N 95%; stretches Ca–N"}, {"frequency_cm-1": 505, "symmetry": "A1g", "allowed_in": "Raman", "gruneisen_parameter": 1.14, "slope_cm-1_per_GPa": 11.2, "kinetic_energy_and_motion": "N 89%; stretches Ca–N"}], "bulk_modulus_GPa": 51}, "ground_state": {"method": "r²SCAN", "program": "dft", "energy_above_hull_meV_per_atom": 0, "magnetic_order": "ferromagnetic", "kind_of_order_is_decided_in_this_method": false}, "notes_on_the_results": {"notes": ["If it's really a metal, free electrons largely hide the infrared lines.", "A separate calculation of its harmonic spectrum, by frozen waves, found no imaginary mode at its own wavevectors.", "The remaining notes are on the crystal's structure and ground state.", "The magnetic order is undecided, since no order with opposed spins was tried. DFT often gives a metal weak moments that the real one lacks, so this one's may not be real.", "The ground state's bands, in r²SCAN, touch or overlap only slightly, and that functional can close a real gap."]}, "run_times": {"this_property": ["r²SCAN relaxation in a fixed cell, 3 runs (34 atoms, 5×5×5 k-mesh, spin-polarised): from 75 s (4 steps) to 1.9 min (2 steps) on 16 vCPUs, summing to 4.6 min.", "r²SCAN finite-difference Γ-point phonons with their ground state, 3 runs (34 atoms, 5×5×5 k-mesh, spin-polarised): 39 to 42 min each on 16 vCPUs (AMD EPYC), summing to 2.0 h.", "Together these used 33 vCPU-hours."]}}